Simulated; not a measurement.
{"formula": "LaPtSi2", "space_group": "Cmcm", "property": "shifts of the vibrations at Γ with pressure", "method": {"name": "harmonic modes at Γ, from force constants by perturbation theory in r²SCAN, in cells with 2% less and more volume, with the shape and atoms relaxed", "program": "The DFT code, with our own scripts for the modes and their slopes", "known_error": "In our only test on a metal, Sb, the slope was nearly twice the measured one, while in 14 insulators without moments, half of 62 measured slopes, all under 10 cm⁻¹ per GPa, were met within 0.4."}, "notes": ["A Grüneisen parameter is −d ln ν/d ln V, and a slope is that times the frequency over the bulk modulus, both at zero pressure and 0 K.", "In our tests, two codes' Grüneisen parameters differed by up to 0.15 for lines above 170 cm⁻¹, and mostly by up to 0.4 for those from 90 to 150, and none under 90 was compared. For a line near 90 cm⁻¹ that pressure softens fast, they were −5.9 and −4.4.", "In our tests on 20 non-magnetic metals in r²SCAN, 1.5 times the k-points along each axis changed the highest line's Grüneisen parameter by 3% or less in 18, and by 10 and 14% in the other two.", "The k-points can move a metal's low modes far: in our tests a denser mesh raised one by half in one metal, and made a large imaginary one real in another.", "The values leave out spin–orbit coupling."], "caution": "Some of these results are doubtful; see the notes after them.", "structure": {"cell": {"a": 4.366, "b": 16.894, "c": 4.272}, "sites": [["La", "4c", 0, 0.1057, 0.25], ["Pt", "4c", 0, 0.3192, 0.25], ["Si", "4c", 0, 0.4636, 0.25], ["Si", "4c", 0, 0.751, 0.25]], "relaxed_in": "r²SCAN", "starting_structure": "a calculated one from the Materials Project"}, "values": {"highest_mode_slope_cm-1_per_GPa": 5.9, "highest_mode_gruneisen_parameter": 1.98, "least_gruneisen_parameter_of_modes_from_50_cm-1": 0.5, "modes": [{"frequency_cm-1": 98, "symmetry": "B1g", "allowed_in": "Raman", "gruneisen_parameter": 0.5, "slope_cm-1_per_GPa": 0.4, "kinetic_energy_and_motion": "Pt 71%, La 23%"}, {"frequency_cm-1": 101, "symmetry": "B3g", "allowed_in": "Raman", "gruneisen_parameter": 0.7, "slope_cm-1_per_GPa": 0.6, "kinetic_energy_and_motion": "Pt 71%, La 24%"}, {"frequency_cm-1": 104, "symmetry": "B3u", "allowed_in": "infrared", "gruneisen_parameter": 1.6, "slope_cm-1_per_GPa": 1.4, "kinetic_energy_and_motion": "La 45%, Pt 40%, Si 15%"}, {"frequency_cm-1": 109, "symmetry": "B1u", "allowed_in": "infrared", "gruneisen_parameter": 1.5, "slope_cm-1_per_GPa": 1.3, "kinetic_energy_and_motion": "La 47%, Pt 40%"}, {"frequency_cm-1": 111, "symmetry": "B3g", "allowed_in": "Raman", "gruneisen_parameter": 1.8, "slope_cm-1_per_GPa": 1.6, "kinetic_energy_and_motion": "La 75%, Pt 21%"}, {"frequency_cm-1": 112, "symmetry": "B1g", "allowed_in": "Raman", "gruneisen_parameter": 1.9, "slope_cm-1_per_GPa": 1.8, "kinetic_energy_and_motion": "La 71%, Pt 20%"}, {"frequency_cm-1": 120, "symmetry": "B2u", "allowed_in": "infrared", "gruneisen_parameter": 1.7, "slope_cm-1_per_GPa": 1.7, "kinetic_energy_and_motion": "La 62%, Pt 37%"}, {"frequency_cm-1": 124, "symmetry": "Ag", "allowed_in": "Raman", "gruneisen_parameter": 1.8, "slope_cm-1_per_GPa": 1.8, "kinetic_energy_and_motion": "La 98%"}, {"frequency_cm-1": 134, "symmetry": "Ag", "allowed_in": "Raman", "gruneisen_parameter": 1.6, "slope_cm-1_per_GPa": 1.8, "kinetic_energy_and_motion": "Pt 97%"}, {"frequency_cm-1": 177, "symmetry": "B1g", "allowed_in": "Raman", "gruneisen_parameter": 0.77, "slope_cm-1_per_GPa": 1.1, "kinetic_energy_and_motion": "Si 95%"}, {"frequency_cm-1": 181, "symmetry": "B1u", "allowed_in": "infrared", "gruneisen_parameter": 1.5, "slope_cm-1_per_GPa": 2.2, "kinetic_energy_and_motion": "Si 82%, La 18%"}, {"frequency_cm-1": 201, "symmetry": "B3u", "allowed_in": "infrared", "gruneisen_parameter": 1.86, "slope_cm-1_per_GPa": 3.0, "kinetic_energy_and_motion": "Si 80%, La 20%"}, {"frequency_cm-1": 278, "symmetry": "B3u", "allowed_in": "infrared", "gruneisen_parameter": 1.94, "slope_cm-1_per_GPa": 4.4, "kinetic_energy_and_motion": "Si 90%; stretches Pt–Si"}, {"frequency_cm-1": 284, "symmetry": "B2u", "allowed_in": "infrared", "gruneisen_parameter": 2.37, "slope_cm-1_per_GPa": 5.4, "kinetic_energy_and_motion": "Si 88%; stretches Pt–Si"}, {"frequency_cm-1": 293, "symmetry": "Ag", "allowed_in": "Raman", "gruneisen_parameter": 1.24, "slope_cm-1_per_GPa": 2.9, "kinetic_energy_and_motion": "Si 100%; stretches Pt–Si"}, {"frequency_cm-1": 299, "symmetry": "B3g", "allowed_in": "Raman", "gruneisen_parameter": 3.44, "slope_cm-1_per_GPa": 8.3, "kinetic_energy_and_motion": "Si 99%; stretches Si–Si"}, {"frequency_cm-1": 300, "symmetry": "B1g", "allowed_in": "Raman", "gruneisen_parameter": 1.99, "slope_cm-1_per_GPa": 4.8, "kinetic_energy_and_motion": "Si 90%; stretches Pt–Si"}, {"frequency_cm-1": 305, "symmetry": "B1u", "allowed_in": "infrared", "gruneisen_parameter": 1.44, "slope_cm-1_per_GPa": 3.5, "kinetic_energy_and_motion": "Si 90%; stretches Pt–Si"}, {"frequency_cm-1": 328, "symmetry": "B3g", "allowed_in": "Raman", "gruneisen_parameter": 1.6, "slope_cm-1_per_GPa": 4.2, "kinetic_energy_and_motion": "Si 92%; stretches Pt–Si"}, {"frequency_cm-1": 334, "symmetry": "B2u", "allowed_in": "infrared", "gruneisen_parameter": 1.09, "slope_cm-1_per_GPa": 2.9, "kinetic_energy_and_motion": "Si 96%; stretches Pt–Si"}, {"frequency_cm-1": 369, "symmetry": "Ag", "allowed_in": "Raman", "gruneisen_parameter": 1.98, "slope_cm-1_per_GPa": 5.9, "kinetic_energy_and_motion": "Si 98%; stretches Pt–Si"}], "bulk_modulus_GPa": 124, "percent_change_of_axes_for_1_percent_of_volume": {"a": 0.39, "b": 0.27, "c": 0.35}}, "ground_state": {"method": "r²SCAN", "program": "dft", "energy_above_hull_meV_per_atom": 0, "magnetic_order": "none"}, "notes_on_the_results": {"notes": ["If it's really a metal, free electrons largely hide the infrared lines.", "A separate calculation of its harmonic spectrum, by frozen waves, found no imaginary mode at its own wavevectors."]}, "run_times": {"this_property": ["r²SCAN relaxation in a fixed cell, 8 runs (8 atoms, 512 k-points): from 9 s (2 steps) to 18 s (4 steps) on 16 vCPUs (AMD EPYC), summing to 1.8 min.", "r²SCAN DFPT Γ-point phonons with their ground state, 3 runs (8 atoms, 512 k-points): 4.5 to 7.9 min each on 16 vCPUs (AMD EPYC), summing to 18 min.", "Together these used 5.4 vCPU-hours."]}}